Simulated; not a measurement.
{"material": "amorphous Ba₀.₈Y₀.₂O₁.₁ on GaN", "family": "amorphous insulators on GaN and silicon carbide", "design": {"channel": "GaN", "host": "Ba", "guest": "Y", "share": 0.2, "nitrogen": 0}, "what": "one periodic stack of amorphous Ba₀.₈Y₀.₂O₁.₁ and GaN(0001), with two interfaces", "formula": "Ba40Ga120Y10H18N120O64", "method": "Quenched from the melt with the learned potential PET-MAD, and partly relaxed in r²SCAN with the channel's inner planes held. The barriers use this stack's line-up, HSE06 edges for the channel, and dielectric-dependent PBE0 edges for the vibrating glass. The channel is two mirrored halves, whose backs are capped with hydrogen and face each other across a gap.", "check_against_measurements": {"summary": "Barriers for holes were compared with 18 photoemission values from three groups, mostly of simple oxides on GaN. A change of insulator within one group's values was 0.63 eV off, against 1.03 eV for predicting no change, but among the metal oxides alone it was hardly better than predicting no change. Barriers for electrons failed the same check (1.6 eV off, no better than no change), and oxynitrides, the interface's own dipole and the other properties are unchecked.", "properties": {"barrier for holes": {"bar": "missed, with an error in a change of 0.63 eV, where 0.5 was allowed and predicting no change gives 1.03", "least_change_taken_as_resolved": "0.65 eV"}}, "failed": {"barrier for electrons": "an error in a change of 1.63 eV, against a bar of 0.50 and 1.60 for predicting no change"}}, "known_limit": "Against 12 measured cases on GaN and SiC, ten of this method's conduction edges were within about 0.8 eV, as often high as low. MgO's was about 3 eV too low, and that of an oxide of Al and Ti 1.5 eV too high. So a change in the barrier for electrons between insulators was no better than predicting none.", "caveats": ["By our own rule, a cell is partly crystallised if its cations' strongest Bragg peak is over half a perfect crystal's. Glassy ones have 0.15 to 0.4 of it, and some lie between.", "The hybrid's gaps of these glasses can miss those of real films by about 2 eV either way. Silica's is 9.9 eV against a measured 8.9 (Afanas'ev and Stesmans, 2000), and MgO's barriers on GaN are 2.3 eV for holes and 0.1 for electrons, against a measured 1.2 and 2.8 (Supardan and colleagues, 2019)."], "quench_ps": 13.8, "partly_crystallised": false, "strongest_bragg_peak_of_the_cations": 0.23, "barriers_ev": {"electrons": 1.524, "holes": -0.576}, "r2scan_gap_at_one_k_point_ev": 1.015, "largest_force_left_ev_angstrom": 0.102, "structure_from_learned_potential": {"lattice_angstrom": [[9.567, 5.524, 0.0], [-9.567, 5.524, 0.0], [0.0, 0.0, 56.859]], "sites_fractional": [["Ga", 0.0007, 0.4979, 0.4863], ["Ga", 0.1613, 0.8309, 0.4949], ["Ga", 0.9985, 0.0021, 0.4958], ["Ga", 0.1732, 0.336, 0.4927], ["Ga", 0.3294, 0.6627, 0.4949], ["Ga", 0.3317, 0.1667, 0.4859], ["Ga", 0.4995, 0.5035, 0.4949], ["Ga", 0.6649, 0.8388, 0.4947], ["Ga", 0.496, 0.0013, 0.4963], ["Ga", 0.6658, 0.3312, 0.487], ["Ga", 0.8312, 0.6663, 0.497], ["Ga", 0.8316, 0.1712, 0.4949], ["N", 0.1657, 0.6672, 0.4819], ["N", 0.3305, 0.9981, 0.4823], ["N", 0.1642, 0.1647, 0.4813], ["N", 0.3358, 0.5028, 0.4816], ["N", 0.4941, 0.8345, 0.4832], ["N", 0.5008, 0.3352, 0.4814], ["N", 0.6677, 0.6694, 0.4836], ["N", 0.8342, 0.0058, 0.4831], ["N", 0.6629, 0.1633, 0.4821], ["N", 0.8326, 0.5004, 0.4822], ["N", 0.9951, 0.8328, 0.4836], ["N", 0.002, 0.3318, 0.4814], ["Ga", 0.1698, 0.6693, 0.4472], ["Ga", 0.3334, 0.9971, 0.4474], ["Ga", 0.1633, 0.1655, 0.4469], ["Ga", 0.3341, 0.5012, 0.4478], ["Ga", 0.4996, 0.8331, 0.4487], ["Ga", 0.5001, 0.3357, 0.4462], ["Ga", 0.6673, 0.6679, 0.4489], ["Ga", 0.8334, 1.0, 0.4486], ["Ga", 0.6661, 0.1631, 0.4474], ["Ga", 0.8335, 0.5027, 0.4465], ["Ga", 0.999, 0.8336, 0.449], ["Ga", 1.0, 0.3306, 0.4469], ["N", 0.0, 0.5, 0.4365], ["N", 0.1667, 0.8333, 0.4365], ["N", 0.0, 0.0, 0.4365], ["N", 0.1667, 0.3333, 0.4365], ["N", 0.3333, 0.6667, 0.4365], ["N", 0.3333, 0.1667, 0.4365], ["N", 0.5, 0.5, 0.4365], ["N", 0.6667, 0.8333, 0.4365], ["N", 0.5, 0.0, 0.4365], ["N", 0.6667, 0.3333, 0.4365], ["N", 0.8333, 0.6667, 0.4365], ["N", 0.8333, 0.1667, 0.4365], ["Ga", 0.0, 0.5, 0.4021], ["Ga", 0.1667, 0.8333, 0.4021], ["Ga", 0.0, 0.0, 0.4021], ["Ga", 0.1667, 0.3333, 0.4021], ["Ga", 0.3333, 0.6667, 0.4021], ["Ga", 0.3333, 0.1667, 0.4021], ["Ga", 0.5, 0.5, 0.4021], ["Ga", 0.6667, 0.8333, 0.4021], ["Ga", 0.5, 0.0, 0.4021], ["Ga", 0.6667, 0.3333, 0.4021], ["Ga", 0.8333, 0.6667, 0.4021], ["Ga", 0.8333, 0.1667, 0.4021], ["N", 0.1667, 0.6667, 0.3908], ["N", 0.3333, 1.0, 0.3908], ["N", 0.1667, 0.1667, 0.3908], ["N", 0.3333, 0.5, 0.3908], ["N", 0.5, 0.8333, 0.3908], ["N", 0.5, 0.3333, 0.3908], ["N", 0.6667, 0.6667, 0.3908], ["N", 0.8333, 1.0, 0.3908], ["N", 0.6667, 0.1667, 0.3908], ["N", 0.8333, 0.5, 0.3908], ["N", 0.0, 0.8333, 0.3908], ["N", 1.0, 0.3333, 0.3908], ["Ga", 0.1667, 0.6667, 0.3564], ["Ga", 0.3333, 1.0, 0.3564], ["Ga", 0.1667, 0.1667, 0.3564], ["Ga", 0.3333, 0.5, 0.3564], ["Ga", 0.5, 0.8333, 0.3564], ["Ga", 0.5, 0.3333, 0.3564], ["Ga", 0.6667, 0.6667, 0.3564], ["Ga", 0.8333, 1.0, 0.3564], ["Ga", 0.6667, 0.1667, 0.3564], ["Ga", 0.8333, 0.5, 0.3564], ["Ga", 0.0, 0.8333, 0.3564], ["Ga", 1.0, 0.3333, 0.3564], ["N", 0.0, 0.5, 0.3452], ["N", 0.1667, 0.8333, 0.3452], ["N", 0.0, 0.0, 0.3452], ["N", 0.1667, 0.3333, 0.3452], ["N", 0.3333, 0.6667, 0.3452], ["N", 0.3333, 0.1667, 0.3452], ["N", 0.5, 0.5, 0.3452], ["N", 0.6667, 0.8333, 0.3452], ["N", 0.5, 0.0, 0.3452], ["N", 0.6667, 0.3333, 0.3452], ["N", 0.8333, 0.6667, 0.3452], ["N", 0.8333, 0.1667, 0.3452], ["Ga", 0.0, 0.5, 0.3107], ["Ga", 0.1667, 0.8333, 0.3107], ["Ga", 0.0, 0.0, 0.3107], ["Ga", 0.1667, 0.3333, 0.3107], ["Ga", 0.3333, 0.6667, 0.3107], ["Ga", 0.3333, 0.1667, 0.3107], ["Ga", 0.5, 0.5, 0.3107], ["Ga", 0.6667, 0.8333, 0.3107], ["Ga", 0.5, 0.0, 0.3107], ["Ga", 0.6667, 0.3333, 0.3107], ["Ga", 0.8333, 0.6667, 0.3107], ["Ga", 0.8333, 0.1667, 0.3107], ["N", 0.1667, 0.6667, 0.2995], ["N", 0.3333, 1.0, 0.2995], ["N", 0.1667, 0.1667, 0.2995], ["N", 0.3333, 0.5, 0.2995], ["N", 0.5, 0.8333, 0.2995], ["N", 0.5, 0.3333, 0.2995], ["N", 0.6667, 0.6667, 0.2995], ["N", 0.8333, 1.0, 0.2995], ["N", 0.6667, 0.1667, 0.2995], ["N", 0.8333, 0.5, 0.2995], ["N", 0.0, 0.8333, 0.2995], ["N", 1.0, 0.3333, 0.2995], ["H", 0.3333, 1.0, 0.2816], ["H", 0.1667, 0.1667, 0.2816], ["H", 0.3333, 0.5, 0.2816], ["H", 0.5, 0.8333, 0.2816], ["H", 0.6667, 0.6667, 0.2816], ["H", 0.6667, 0.1667, 0.2816], ["H", 0.8333, 0.5, 0.2816], ["H", 0.0, 0.8333, 0.2816], ["H", 1.0, 0.3333, 0.2816], ["Ga", 0.0066, 0.5044, 0.9976], ["Ga", 0.1744, 0.8404, 0.9991], ["Ga", 0.996, 0.0046, 0.9989], ["Ga", 0.1723, 0.3398, 0.9982], ["Ga", 0.334, 0.6685, 0.009], ["Ga", 0.328, 0.1646, 0.9988], ["Ga", 0.5002, 0.4983, 0.0099], ["Ga", 0.6561, 0.8175, 0.9997], ["Ga", 0.5072, 0.0014, 0.9984], ["Ga", 0.6701, 0.3322, 0.9964], ["Ga", 0.8379, 0.6654, 0.9975], ["Ga", 0.8371, 0.1716, 0.9999], ["N", 0.1678, 0.6713, 0.0118], ["N", 0.3408, 0.0041, 0.0107], ["N", 0.1638, 0.169, 0.0109], ["N", 0.3344, 0.5016, 0.0136], ["N", 0.5017, 0.8346, 0.0126], ["N", 0.5, 0.3302, 0.0107], ["N", 0.6718, 0.6633, 0.0122], ["N", 0.8242, 0.9937, 0.0103], ["N", 0.6686, 0.1696, 0.0107], ["N", 0.836, 0.4993, 0.0096], ["N", 0.0024, 0.8365, 0.0097], ["N", 0.0061, 0.3382, 0.0107], ["Ga", 0.1627, 0.667, 0.0465], ["Ga", 0.3345, 0.0002, 0.045], ["Ga", 0.166, 0.1666, 0.0451], ["Ga", 0.3304, 0.4976, 0.0481], ["Ga", 0.5034, 0.8372, 0.0468], ["Ga", 0.5005, 0.328, 0.046], ["Ga", 0.6715, 0.6701, 0.0467], ["Ga", 0.8331, 0.0002, 0.045], ["Ga", 0.6672, 0.1675, 0.045], ["Ga", 0.8332, 0.4995, 0.0443], ["Ga", 0.0003, 0.8342, 0.0446], ["Ga", 0.0008, 0.3343, 0.045], ["N", 0.0, 0.5, 0.0569], ["N", 0.1667, 0.8333, 0.0569], ["N", 0.0, 0.0, 0.0569], ["N", 0.1667, 0.3333, 0.0569], ["N", 0.3333, 0.6667, 0.0569], ["N", 0.3333, 0.1667, 0.0569], ["N", 0.5, 0.5, 0.0569], ["N", 0.6667, 0.8333, 0.0569], ["N", 0.5, 0.0, 0.0569], ["N", 0.6667, 0.3333, 0.0569], ["N", 0.8333, 0.6667, 0.0569], ["N", 0.8333, 0.1667, 0.0569], ["Ga", 0.0, 0.5, 0.0914], ["Ga", 0.1667, 0.8333, 0.0914], ["Ga", 0.0, 0.0, 0.0914], ["Ga", 0.1667, 0.3333, 0.0914], ["Ga", 0.3333, 0.6667, 0.0914], ["Ga", 0.3333, 0.1667, 0.0914], ["Ga", 0.5, 0.5, 0.0914], ["Ga", 0.6667, 0.8333, 0.0914], ["Ga", 0.5, 0.0, 0.0914], ["Ga", 0.6667, 0.3333, 0.0914], ["Ga", 0.8333, 0.6667, 0.0914], ["Ga", 0.8333, 0.1667, 0.0914], ["N", 0.1667, 0.6667, 0.1026], ["N", 0.3333, 1.0, 0.1026], ["N", 0.1667, 0.1667, 0.1026], ["N", 0.3333, 0.5, 0.1026], ["N", 0.5, 0.8333, 0.1026], ["N", 0.5, 0.3333, 0.1026], ["N", 0.6667, 0.6667, 0.1026], ["N", 0.8333, 1.0, 0.1026], ["N", 0.6667, 0.1667, 0.1026], ["N", 0.8333, 0.5, 0.1026], ["N", 0.0, 0.8333, 0.1026], ["N", 1.0, 0.3333, 0.1026], ["Ga", 0.1667, 0.6667, 0.137], ["Ga", 0.3333, 1.0, 0.137], ["Ga", 0.1667, 0.1667, 0.137], ["Ga", 0.3333, 0.5, 0.137], ["Ga", 0.5, 0.8333, 0.137], ["Ga", 0.5, 0.3333, 0.137], ["Ga", 0.6667, 0.6667, 0.137], ["Ga", 0.8333, 1.0, 0.137], ["Ga", 0.6667, 0.1667, 0.137], ["Ga", 0.8333, 0.5, 0.137], ["Ga", 0.0, 0.8333, 0.137], ["Ga", 1.0, 0.3333, 0.137], ["N", 0.0, 0.5, 0.1483], ["N", 0.1667, 0.8333, 0.1483], ["N", 0.0, 0.0, 0.1483], ["N", 0.1667, 0.3333, 0.1483], ["N", 0.3333, 0.6667, 0.1483], ["N", 0.3333, 0.1667, 0.1483], ["N", 0.5, 0.5, 0.1483], ["N", 0.6667, 0.8333, 0.1483], ["N", 0.5, 0.0, 0.1483], ["N", 0.6667, 0.3333, 0.1483], ["N", 0.8333, 0.6667, 0.1483], ["N", 0.8333, 0.1667, 0.1483], ["Ga", 0.0, 0.5, 0.1827], ["Ga", 0.1667, 0.8333, 0.1827], ["Ga", 0.0, 0.0, 0.1827], ["Ga", 0.1667, 0.3333, 0.1827], ["Ga", 0.3333, 0.6667, 0.1827], ["Ga", 0.3333, 0.1667, 0.1827], ["Ga", 0.5, 0.5, 0.1827], ["Ga", 0.6667, 0.8333, 0.1827], ["Ga", 0.5, 0.0, 0.1827], ["Ga", 0.6667, 0.3333, 0.1827], ["Ga", 0.8333, 0.6667, 0.1827], ["Ga", 0.8333, 0.1667, 0.1827], ["N", 0.1667, 0.6667, 0.194], ["N", 0.3333, 1.0, 0.194], ["N", 0.1667, 0.1667, 0.194], ["N", 0.3333, 0.5, 0.194], ["N", 0.5, 0.8333, 0.194], ["N", 0.5, 0.3333, 0.194], ["N", 0.6667, 0.6667, 0.194], ["N", 0.8333, 1.0, 0.194], ["N", 0.6667, 0.1667, 0.194], ["N", 0.8333, 0.5, 0.194], ["N", 0.0, 0.8333, 0.194], ["N", 1.0, 0.3333, 0.194], ["H", 0.3333, 1.0, 0.2119], ["H", 0.1667, 0.1667, 0.2119], ["H", 0.3333, 0.5, 0.2119], ["H", 0.5, 0.8333, 0.2119], ["H", 0.6667, 0.6667, 0.2119], ["H", 0.6667, 0.1667, 0.2119], ["H", 0.8333, 0.5, 0.2119], ["H", 0.0, 0.8333, 0.2119], ["H", 1.0, 0.3333, 0.2119], ["O", 0.1346, 0.2734, 0.6287], ["Y", 0.4889, 0.5874, 0.8276], ["Ba", 0.0011, 0.0227, 0.6057], ["O", 0.4715, 0.0068, 0.8547], ["Ba", 0.4467, 0.1077, 0.9403], ["O", 0.0725, 0.848, 0.8481], ["O", 0.3453, 0.845, 0.9132], ["Ba", 0.3424, 0.3969, 0.7213], ["O", 0.3122, 0.6415, 0.527], ["O", 0.8734, 0.2088, 0.7222], ["Ba", 0.9467, 0.0751, 0.8934], ["O", 0.7878, 0.4112, 0.5818], ["O", 0.2298, 0.1019, 0.7471], ["O", 0.8627, 0.0849, 0.5744], ["Ba", 0.132, 0.1273, 0.8289], ["O", 0.5223, 0.5507, 0.7548], ["O", 0.4655, 0.9187, 0.579], ["O", 0.0612, 0.8492, 0.5778], ["O", 0.0475, 0.5354, 0.9667], ["Ba", 0.7683, 0.1004, 0.685], ["Ba", 0.24, 0.8491, 0.6074], ["O", 0.8524, 0.762, 0.7426], ["O", 0.511, 0.6292, 0.8649], ["O", 0.2723, 0.1849, 0.8658], ["Ba", 0.1053, 0.0611, 0.6648], ["O", 0.0782, 0.9792, 0.9192], ["Ba", 0.8588, 0.5346, 0.8021], ["O", 0.653, 0.3307, 0.9644], ["O", 0.3871, 0.3284, 0.9244], ["Ba", 0.2436, 0.0377, 0.5488], ["O", 0.5279, 0.9757, 0.9669], ["Ba", 0.3042, 0.7136, 0.9503], ["O", 0.8546, 0.001, 0.8465], ["O", 0.7224, 0.4032, 0.7686], ["Ba", 0.6762, 0.1596, 0.5635], ["O", 0.3244, 0.2683, 0.6807], ["Ba", 0.527, 0.8651, 0.8846], ["O", 0.7255, 0.9902, 0.9164], ["O", 0.7008, 0.6373, 0.8165], ["Ba", 0.1239, 0.8315, 0.7512], ["O", 0.4838, 0.4645, 0.5254], ["O", 0.0864, 0.2917, 0.9156], ["O", 0.851, 0.6602, 0.6636], ["Ba", 0.3112, 0.4791, 0.6582], ["O", 0.3372, 0.0957, 0.8101], ["Ba", 0.8219, 0.8345, 0.5534], ["O", 0.5372, 0.3217, 0.7239], ["Ba", 0.6196, 0.4719, 0.5601], ["O", 0.5668, 0.5118, 0.6386], ["Ba", 0.4835, 0.2266, 0.843], ["Ba", 0.2225, 0.9476, 0.8848], ["Ba", 0.8325, 0.6104, 0.6188], ["O", 0.2175, 0.0277, 0.6281], ["O", 0.8536, 0.5488, 0.7114], ["O", 0.6609, 0.8636, 0.5262], ["Ba", 0.3525, 0.0797, 0.7091], ["Y", 0.3246, 0.467, 0.5509], ["O", 0.099, 0.8759, 0.6961], ["Ba", 0.3194, 0.4002, 0.8881], ["Y", 0.183, 0.2219, 0.9436], ["O", 0.1655, 0.8215, 0.5261], ["Ba", 0.4506, 0.7569, 0.7075], ["O", 0.553, 0.0191, 0.707], ["O", 0.8343, 0.9158, 0.6819], ["O", 0.1128, 0.4127, 0.5659], ["O", 0.8438, 0.1768, 0.9679], ["O", 0.0097, 0.0251, 0.528], ["Ba", 0.0411, 0.4766, 0.7259], ["Ba", 0.006, 0.3797, 0.606], ["Y", 0.4733, 0.8216, 0.5456], ["Ba", 0.6668, 0.1572, 0.7473], ["O", 0.9819, 0.0118, 0.9662], ["O", 0.8268, 0.6315, 0.5284], ["O", 0.2339, 0.3891, 0.9682], ["Y", 0.7227, 0.9717, 0.9531], ["Y", 0.0178, 0.8542, 0.9508], ["Ba", 0.9903, 0.1177, 0.7497], ["O", 0.607, 0.7625, 0.9687], ["Ba", 0.3672, 0.2867, 0.6164], ["O", 0.8417, 0.229, 0.5253], ["Ba", 0.6697, 0.0005, 0.8197], ["O", 0.2796, 0.7263, 0.74], ["O", 0.4768, 0.7529, 0.8098], ["Ba", 0.5578, 0.4951, 0.9541], ["O", 0.4913, 0.0205, 0.528], ["Ba", 0.0881, 0.673, 0.6708], ["O", 0.0711, 0.612, 0.6262], ["O", 0.786, 0.8245, 0.6222], ["Ba", 0.3929, 0.2843, 0.7765], ["Ba", 0.6233, 0.414, 0.6797], ["O", 0.1821, 0.3218, 0.5239], ["O", 0.6156, 0.6198, 0.6954], ["Ba", 0.0287, 0.6143, 0.5518], ["Ba", 0.2793, 0.596, 0.7761], ["O", 0.8309, 0.6756, 0.9653], ["Y", 0.9968, 0.2134, 0.5455], ["O", 0.5076, 0.6624, 0.5674], ["O", 0.3605, 0.3081, 0.5713], ["Ba", 0.8227, 0.7682, 0.8537], ["O", 0.2085, 0.54, 0.692], ["O", 0.5, 0.7541, 0.6532], ["O", 0.7576, 0.0334, 0.7772], ["O", 0.1918, 0.8511, 0.9668], ["Ba", 0.553, 0.7882, 0.6076], ["Ba", 0.2595, 0.8494, 0.8215], ["Y", 0.8711, 0.7586, 0.7022], ["Y", 0.694, 0.5139, 0.7396], ["O", 0.3127, 0.1663, 0.9673], ["O", 0.3345, 0.3836, 0.8164], ["Ba", 0.9009, 0.3605, 0.9397], ["Ba", 0.6935, 0.7719, 0.7756], ["O", 0.0934, 0.6817, 0.7887], ["Y", 0.6841, 0.7319, 0.658], ["O", 0.161, 0.3676, 0.7539]]}, "structure_after_r2scan": {"lattice_angstrom": [[9.567, 5.524, 0.0], [-9.567, 5.524, 0.0], [0.0, 0.0, 56.859]], "sites_fractional": [["Ga", 0.0007, 0.497, 0.4873], ["Ga", 0.1611, 0.8294, 0.4955], ["Ga", 0.9982, 0.001, 0.4962], ["Ga", 0.1725, 0.3349, 0.4927], ["Ga", 0.3294, 0.6614, 0.4947], ["Ga", 0.332, 0.1667, 0.487], ["Ga", 0.4993, 0.5023, 0.4951], ["Ga", 0.6642, 0.838, 0.4951], ["Ga", 0.496, 0.9999, 0.4963], ["Ga", 0.6664, 0.3309, 0.488], ["Ga", 0.8307, 0.6659, 0.4972], ["Ga", 0.8317, 0.1702, 0.4951], ["N", 0.1655, 0.6662, 0.4819], ["N", 0.33, 0.9977, 0.4825], ["N", 0.1642, 0.1635, 0.4814], ["N", 0.3356, 0.5013, 0.4815], ["N", 0.4942, 0.8335, 0.483], ["N", 0.5013, 0.3343, 0.4814], ["N", 0.6672, 0.669, 0.4835], ["N", 0.834, 0.0047, 0.4832], ["N", 0.6634, 0.1631, 0.4821], ["N", 0.8329, 0.5, 0.4822], ["N", 0.9954, 0.8322, 0.4836], ["N", 0.0016, 0.3312, 0.4814], ["Ga", 0.1694, 0.6689, 0.4476], ["Ga", 0.3332, 0.9973, 0.4479], ["Ga", 0.1636, 0.1653, 0.4472], ["Ga", 0.3342, 0.5012, 0.448], ["Ga", 0.4996, 0.833, 0.4489], ["Ga", 0.5001, 0.3354, 0.4466], ["Ga", 0.6672, 0.668, 0.4492], ["Ga", 0.8334, 0.9999, 0.4489], ["Ga", 0.6661, 0.1634, 0.4477], ["Ga", 0.8336, 0.5026, 0.447], ["Ga", 0.999, 0.8336, 0.4493], ["Ga", 0.0, 0.331, 0.4472], ["N", 0.0, 0.5, 0.4365], ["N", 0.1667, 0.8333, 0.4365], ["N", 0.0, 0.0, 0.4365], ["N", 0.1667, 0.3333, 0.4365], ["N", 0.3333, 0.6667, 0.4365], ["N", 0.3333, 0.1667, 0.4365], ["N", 0.5, 0.5, 0.4365], ["N", 0.6667, 0.8333, 0.4365], ["N", 0.5, 0.0, 0.4365], ["N", 0.6667, 0.3333, 0.4365], ["N", 0.8333, 0.6667, 0.4365], ["N", 0.8333, 0.1667, 0.4365], ["Ga", 0.0, 0.5, 0.4021], ["Ga", 0.1667, 0.8333, 0.4021], ["Ga", 0.0, 0.0, 0.4021], ["Ga", 0.1667, 0.3333, 0.4021], ["Ga", 0.3333, 0.6667, 0.4021], ["Ga", 0.3333, 0.1667, 0.4021], ["Ga", 0.5, 0.5, 0.4021], ["Ga", 0.6667, 0.8333, 0.4021], ["Ga", 0.5, 0.0, 0.4021], ["Ga", 0.6667, 0.3333, 0.4021], ["Ga", 0.8333, 0.6667, 0.4021], ["Ga", 0.8333, 0.1667, 0.4021], ["N", 0.1667, 0.6667, 0.3908], ["N", 0.3333, 1.0, 0.3908], ["N", 0.1667, 0.1667, 0.3908], ["N", 0.3333, 0.5, 0.3908], ["N", 0.5, 0.8333, 0.3908], ["N", 0.5, 0.3333, 0.3908], ["N", 0.6667, 0.6667, 0.3908], ["N", 0.8333, 1.0, 0.3908], ["N", 0.6667, 0.1667, 0.3908], ["N", 0.8333, 0.5, 0.3908], ["N", 0.0, 0.8333, 0.3908], ["N", 1.0, 0.3333, 0.3908], ["Ga", 0.1667, 0.6667, 0.3564], ["Ga", 0.3333, 1.0, 0.3564], ["Ga", 0.1667, 0.1667, 0.3564], ["Ga", 0.3333, 0.5, 0.3564], ["Ga", 0.5, 0.8333, 0.3564], ["Ga", 0.5, 0.3333, 0.3564], ["Ga", 0.6667, 0.6667, 0.3564], ["Ga", 0.8333, 1.0, 0.3564], ["Ga", 0.6667, 0.1667, 0.3564], ["Ga", 0.8333, 0.5, 0.3564], ["Ga", 0.0, 0.8333, 0.3564], ["Ga", 1.0, 0.3333, 0.3564], ["N", 0.0, 0.5, 0.3452], ["N", 0.1667, 0.8333, 0.3452], ["N", 0.0, 0.0, 0.3452], ["N", 0.1667, 0.3333, 0.3452], ["N", 0.3333, 0.6667, 0.3452], ["N", 0.3333, 0.1667, 0.3452], ["N", 0.5, 0.5, 0.3452], ["N", 0.6667, 0.8333, 0.3452], ["N", 0.5, 0.0, 0.3452], ["N", 0.6667, 0.3333, 0.3452], ["N", 0.8333, 0.6667, 0.3452], ["N", 0.8333, 0.1667, 0.3452], ["Ga", 0.0, 0.5, 0.3107], ["Ga", 0.1667, 0.8333, 0.3107], ["Ga", 0.0, 0.0, 0.3107], ["Ga", 0.1667, 0.3333, 0.3107], ["Ga", 0.3333, 0.6667, 0.3107], ["Ga", 0.3333, 0.1667, 0.3107], ["Ga", 0.5, 0.5, 0.3107], ["Ga", 0.6667, 0.8333, 0.3107], ["Ga", 0.5, 0.0, 0.3107], ["Ga", 0.6667, 0.3333, 0.3107], ["Ga", 0.8333, 0.6667, 0.3107], ["Ga", 0.8333, 0.1667, 0.3107], ["N", 0.1667, 0.6667, 0.2995], ["N", 0.3333, 1.0, 0.2995], ["N", 0.1667, 0.1667, 0.2995], ["N", 0.3333, 0.5, 0.2995], ["N", 0.5, 0.8333, 0.2995], ["N", 0.5, 0.3333, 0.2995], ["N", 0.6667, 0.6667, 0.2995], ["N", 0.8333, 1.0, 0.2995], ["N", 0.6667, 0.1667, 0.2995], ["N", 0.8333, 0.5, 0.2995], ["N", 0.0, 0.8333, 0.2995], ["N", 1.0, 0.3333, 0.2995], ["H", 0.3333, 1.0, 0.2816], ["H", 0.1667, 0.1667, 0.2816], ["H", 0.3333, 0.5, 0.2816], ["H", 0.5, 0.8333, 0.2816], ["H", 0.6667, 0.6667, 0.2816], ["H", 0.6667, 0.1667, 0.2816], ["H", 0.8333, 0.5, 0.2816], ["H", 0.0, 0.8333, 0.2816], ["H", 1.0, 0.3333, 0.2816], ["Ga", 0.0079, 0.5054, 0.9977], ["Ga", 0.1793, 0.8385, 0.9999], ["Ga", 0.9943, 0.0048, 0.999], ["Ga", 0.1656, 0.3334, 0.9973], ["Ga", 0.3316, 0.6663, 0.0079], ["Ga", 0.3261, 0.1605, 0.9986], ["Ga", 0.5009, 0.4977, 0.0076], ["Ga", 0.6565, 0.8175, 0.9996], ["Ga", 0.5092, 0.0014, 0.9986], ["Ga", 0.6686, 0.3348, 0.9972], ["Ga", 0.8452, 0.6694, 0.9975], ["Ga", 0.8348, 0.1733, 0.9995], ["N", 0.1675, 0.6696, 0.0129], ["N", 0.3436, 0.0045, 0.0113], ["N", 0.1634, 0.168, 0.0109], ["N", 0.3328, 0.4985, 0.012], ["N", 0.5007, 0.8315, 0.0124], ["N", 0.4961, 0.3282, 0.0109], ["N", 0.6733, 0.6623, 0.0116], ["N", 0.8228, 0.9947, 0.0104], ["N", 0.6683, 0.1713, 0.011], ["N", 0.8375, 0.5009, 0.0098], ["N", 0.007, 0.8397, 0.01], ["N", 0.0045, 0.3371, 0.0108], ["Ga", 0.1633, 0.6669, 0.0467], ["Ga", 0.3353, 0.0008, 0.0451], ["Ga", 0.1659, 0.1666, 0.0449], ["Ga", 0.3307, 0.4971, 0.0471], ["Ga", 0.5027, 0.8365, 0.0465], ["Ga", 0.4997, 0.3287, 0.0457], ["Ga", 0.6709, 0.669, 0.0462], ["Ga", 0.8327, 0.0004, 0.0449], ["Ga", 0.6672, 0.1677, 0.045], ["Ga", 0.8338, 0.4999, 0.0443], ["Ga", 0.001, 0.8347, 0.0446], ["Ga", 0.0005, 0.3341, 0.0448], ["N", 0.0, 0.5, 0.0569], ["N", 0.1667, 0.8333, 0.0569], ["N", 0.0, 0.0, 0.0569], ["N", 0.1667, 0.3333, 0.0569], ["N", 0.3333, 0.6667, 0.0569], ["N", 0.3333, 0.1667, 0.0569], ["N", 0.5, 0.5, 0.0569], ["N", 0.6667, 0.8333, 0.0569], ["N", 0.5, 0.0, 0.0569], ["N", 0.6667, 0.3333, 0.0569], ["N", 0.8333, 0.6667, 0.0569], ["N", 0.8333, 0.1667, 0.0569], ["Ga", 0.0, 0.5, 0.0914], ["Ga", 0.1667, 0.8333, 0.0914], ["Ga", 0.0, 0.0, 0.0914], ["Ga", 0.1667, 0.3333, 0.0914], ["Ga", 0.3333, 0.6667, 0.0914], ["Ga", 0.3333, 0.1667, 0.0914], ["Ga", 0.5, 0.5, 0.0914], ["Ga", 0.6667, 0.8333, 0.0914], ["Ga", 0.5, 0.0, 0.0914], ["Ga", 0.6667, 0.3333, 0.0914], ["Ga", 0.8333, 0.6667, 0.0914], ["Ga", 0.8333, 0.1667, 0.0914], ["N", 0.1667, 0.6667, 0.1026], ["N", 0.3333, 1.0, 0.1026], ["N", 0.1667, 0.1667, 0.1026], ["N", 0.3333, 0.5, 0.1026], ["N", 0.5, 0.8333, 0.1026], ["N", 0.5, 0.3333, 0.1026], ["N", 0.6667, 0.6667, 0.1026], ["N", 0.8333, 1.0, 0.1026], ["N", 0.6667, 0.1667, 0.1026], ["N", 0.8333, 0.5, 0.1026], ["N", 0.0, 0.8333, 0.1026], ["N", 1.0, 0.3333, 0.1026], ["Ga", 0.1667, 0.6667, 0.137], ["Ga", 0.3333, 1.0, 0.137], ["Ga", 0.1667, 0.1667, 0.137], ["Ga", 0.3333, 0.5, 0.137], ["Ga", 0.5, 0.8333, 0.137], ["Ga", 0.5, 0.3333, 0.137], ["Ga", 0.6667, 0.6667, 0.137], ["Ga", 0.8333, 1.0, 0.137], ["Ga", 0.6667, 0.1667, 0.137], ["Ga", 0.8333, 0.5, 0.137], ["Ga", 0.0, 0.8333, 0.137], ["Ga", 1.0, 0.3333, 0.137], ["N", 0.0, 0.5, 0.1483], ["N", 0.1667, 0.8333, 0.1483], ["N", 0.0, 0.0, 0.1483], ["N", 0.1667, 0.3333, 0.1483], ["N", 0.3333, 0.6667, 0.1483], ["N", 0.3333, 0.1667, 0.1483], ["N", 0.5, 0.5, 0.1483], ["N", 0.6667, 0.8333, 0.1483], ["N", 0.5, 0.0, 0.1483], ["N", 0.6667, 0.3333, 0.1483], ["N", 0.8333, 0.6667, 0.1483], ["N", 0.8333, 0.1667, 0.1483], ["Ga", 0.0, 0.5, 0.1827], ["Ga", 0.1667, 0.8333, 0.1827], ["Ga", 0.0, 0.0, 0.1827], ["Ga", 0.1667, 0.3333, 0.1827], ["Ga", 0.3333, 0.6667, 0.1827], ["Ga", 0.3333, 0.1667, 0.1827], ["Ga", 0.5, 0.5, 0.1827], ["Ga", 0.6667, 0.8333, 0.1827], ["Ga", 0.5, 0.0, 0.1827], ["Ga", 0.6667, 0.3333, 0.1827], ["Ga", 0.8333, 0.6667, 0.1827], ["Ga", 0.8333, 0.1667, 0.1827], ["N", 0.1667, 0.6667, 0.194], ["N", 0.3333, 1.0, 0.194], ["N", 0.1667, 0.1667, 0.194], ["N", 0.3333, 0.5, 0.194], ["N", 0.5, 0.8333, 0.194], ["N", 0.5, 0.3333, 0.194], ["N", 0.6667, 0.6667, 0.194], ["N", 0.8333, 1.0, 0.194], ["N", 0.6667, 0.1667, 0.194], ["N", 0.8333, 0.5, 0.194], ["N", 0.0, 0.8333, 0.194], ["N", 1.0, 0.3333, 0.194], ["H", 0.3333, 1.0, 0.2119], ["H", 0.1667, 0.1667, 0.2119], ["H", 0.3333, 0.5, 0.2119], ["H", 0.5, 0.8333, 0.2119], ["H", 0.6667, 0.6667, 0.2119], ["H", 0.6667, 0.1667, 0.2119], ["H", 0.8333, 0.5, 0.2119], ["H", 0.0, 0.8333, 0.2119], ["H", 1.0, 0.3333, 0.2119], ["O", 0.1214, 0.2618, 0.6294], ["Y", 0.51, 0.5786, 0.8284], ["Ba", 0.9863, 0.0113, 0.6078], ["O", 0.4951, 0.0049, 0.8547], ["Ba", 0.4746, 0.1228, 0.9412], ["O", 0.0965, 0.8492, 0.8501], ["O", 0.3796, 0.8517, 0.9141], ["Ba", 0.3605, 0.4144, 0.7222], ["O", 0.312, 0.6375, 0.5265], ["O", 0.8766, 0.1919, 0.7241], ["Ba", 0.9732, 0.0662, 0.8922], ["O", 0.7838, 0.4037, 0.5802], ["O", 0.2193, 0.0654, 0.7502], ["O", 0.862, 0.0817, 0.5744], ["Ba", 0.1432, 0.1049, 0.8305], ["O", 0.5352, 0.5326, 0.759], ["O", 0.4501, 0.91, 0.5789], ["O", 0.0491, 0.8385, 0.5778], ["O", 0.066, 0.5446, 0.9678], ["Ba", 0.7695, 0.0968, 0.6868], ["Ba", 0.2255, 0.8371, 0.6086], ["O", 0.8495, 0.747, 0.7424], ["O", 0.5475, 0.6315, 0.8656], ["O", 0.2917, 0.1735, 0.867], ["Ba", 0.102, 0.052, 0.6668], ["O", 0.1183, 0.9988, 0.9211], ["Ba", 0.8768, 0.5114, 0.8023], ["O", 0.6415, 0.3414, 0.9661], ["O", 0.4217, 0.3365, 0.9247], ["Ba", 0.2395, 0.0287, 0.5507], ["O", 0.5403, 0.9784, 0.9678], ["Ba", 0.336, 0.7299, 0.9509], ["O", 0.8689, 0.9855, 0.8491], ["O", 0.7802, 0.4043, 0.7653], ["Ba", 0.6724, 0.1519, 0.5639], ["O", 0.3202, 0.2597, 0.6835], ["Ba", 0.5576, 0.8675, 0.8844], ["O", 0.7568, 0.9849, 0.9169], ["O", 0.7183, 0.6166, 0.8179], ["Ba", 0.1161, 0.8041, 0.7515], ["O", 0.4822, 0.4582, 0.5253], ["O", 0.1231, 0.2946, 0.9122], ["O", 0.8328, 0.6477, 0.6636], ["Ba", 0.2973, 0.4615, 0.6599], ["O", 0.3487, 0.0857, 0.8108], ["Ba", 0.8169, 0.8317, 0.5547], ["O", 0.5316, 0.312, 0.7269], ["Ba", 0.6151, 0.4687, 0.5607], ["O", 0.5526, 0.4964, 0.6385], ["Ba", 0.4996, 0.2297, 0.841], ["Ba", 0.2552, 0.9486, 0.8853], ["Ba", 0.8131, 0.5956, 0.6195], ["O", 0.2055, 0.0198, 0.6281], ["O", 0.8486, 0.5378, 0.7101], ["O", 0.6578, 0.8613, 0.5264], ["Ba", 0.3471, 0.073, 0.7118], ["Y", 0.3215, 0.4631, 0.5506], ["O", 0.0886, 0.8629, 0.6966], ["Ba", 0.3502, 0.3981, 0.8858], ["Y", 0.2153, 0.2247, 0.9403], ["O", 0.1635, 0.8158, 0.5265], ["Ba", 0.4361, 0.7537, 0.7044], ["O", 0.5523, 0.0166, 0.7081], ["O", 0.8252, 0.9048, 0.6814], ["O", 0.1114, 0.4096, 0.5659], ["O", 0.8395, 0.1826, 0.9677], ["O", 0.0071, 0.0212, 0.5282], ["Ba", 0.0334, 0.4583, 0.7284], ["Ba", 0.9998, 0.3723, 0.6062], ["Y", 0.4676, 0.8168, 0.546], ["Ba", 0.6685, 0.1399, 0.7491], ["O", 0.9687, 0.0043, 0.9667], ["O", 0.8226, 0.6289, 0.5283], ["O", 0.1968, 0.3605, 0.9661], ["Y", 0.7454, 0.9754, 0.9535], ["Y", 0.0519, 0.8773, 0.9529], ["Ba", 0.9952, 0.1012, 0.7512], ["O", 0.6132, 0.7619, 0.9685], ["Ba", 0.354, 0.2777, 0.6163], ["O", 0.8431, 0.2293, 0.5253], ["Ba", 0.6845, 0.9895, 0.8214], ["O", 0.2771, 0.7004, 0.7401], ["O", 0.4939, 0.7409, 0.8104], ["Ba", 0.6146, 0.5344, 0.9488], ["O", 0.4904, 0.0181, 0.5278], ["Ba", 0.0638, 0.6501, 0.6721], ["O", 0.0532, 0.5984, 0.6259], ["O", 0.7634, 0.8067, 0.6213], ["Ba", 0.3747, 0.2702, 0.7764], ["Ba", 0.6117, 0.4031, 0.6804], ["O", 0.179, 0.3188, 0.5236], ["O", 0.5992, 0.6106, 0.6954], ["Ba", 0.0178, 0.608, 0.5535], ["Ba", 0.2924, 0.5871, 0.7766], ["O", 0.8592, 0.6902, 0.9654], ["Y", 0.9964, 0.2104, 0.5459], ["O", 0.5021, 0.6584, 0.5667], ["O", 0.3546, 0.3024, 0.5706], ["Ba", 0.839, 0.7499, 0.8545], ["O", 0.1894, 0.525, 0.6921], ["O", 0.4826, 0.7374, 0.6535], ["O", 0.7674, 0.0237, 0.7792], ["O", 0.2102, 0.8476, 0.9683], ["Ba", 0.5293, 0.7657, 0.6086], ["Ba", 0.2803, 0.8431, 0.8221], ["Y", 0.8603, 0.7482, 0.7026], ["Y", 0.7041, 0.4994, 0.741], ["O", 0.2929, 0.1338, 0.9673], ["O", 0.3551, 0.3683, 0.8223], ["Ba", 0.9788, 0.3653, 0.9395], ["Ba", 0.7043, 0.76, 0.7768], ["O", 0.109, 0.6695, 0.7908], ["Y", 0.671, 0.7208, 0.6586], ["O", 0.1816, 0.3491, 0.7569]]}, "definitions": "The barrier for holes is the channel's valence edge less the insulator's, and that for electrons is the insulator's conduction edge less the channel's. By our own rule, the glass's valence edge passes over one filled level for every 20 anions, which in oxides usually puts it 0.2 to 0.7 eV under the highest, and with nitrogen can put it further. Its conduction edge passes over up to as many empty levels that are spread over fewer than ten atoms.", "run_times": ["r²SCAN and HSE06 on the channel's crystal (4 atoms): 11 s on 16 vCPUs (Intel Xeon).", "melt, quench and vibrations of the glass with PET-MAD, 6 runs (84 atoms): 1,145 to 1,856 s each on 4 vCPUs (AMD EPYC).", "r²SCAN relaxation of the glass in the DFT code, 6 runs (84 atoms): 411 to 966 s each on 16 vCPUs (Intel Xeon).", "levels of the glass in the DFT code, once with HSE06 and twice with dielectric-dependent PBE0, 6 runs (84 atoms): 288 to 1,102 s each on 16 vCPUs (Intel Xeon).", "melt and quench of the insulator on the channel with PET-MAD, 10 runs (282 atoms): 935 to 1,796 s each on 16 vCPUs (AMD EPYC, Intel Xeon).", "r²SCAN relaxation of the stack in the DFT code, 10 runs (372 atoms): 709 to 2,861 s each on 16 vCPUs (Intel Xeon)."]}